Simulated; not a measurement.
{"material": "Hf0.5Zr0.5O2 with Ge on 3.12% of the cation sites, stress-free", "series": ["Hf0.5Zr0.5O2 with 1 X on cation sites, in a cell of 32 formula units, stress-free: the element X changes", "Fluorite oxides with 1 Ge on cation sites, in a cell of 32 formula units, stress-free: the host changes", "Hf0.5Zr0.5O2 with n Ge on cation sites, in a cell of 32 formula units, stress-free: the number n changes"], "method": "Plane-wave PAW DFT in our DFT code, with static nuclei, in a neutral periodic cell of 32 formula units, Zr16Hf15GeO64. Structures were searched with the learned potential PET-MAD, which also proposed the steps, and relaxed on r²SCAN+rVV10's forces at the k-point (¼, ¼, ¼). Values in r²SCAN, PBEsol and LDA are each relaxed again in that functional, on its own lattice, and HSE06's are single points on the r²SCAN+rVV10 structures. Energies, gaps and charges are taken on four k-points that include Γ, after a search for lower electronic states, which also tries spin in the main method, and in the others if the gap is narrow. A gap is between the last filled and the first empty level there, a defect's included. The smooth cutoff is centred at 570 eV, or 510 eV in HSE06. The cell's edges are free and its angles held, but for the monoclinic phase's own. The polar phase's long axis is a, its polar and spacer layers alternate along b, and its polar axis is c. Space groups are those of the pure oxides. Each phase was tested for a plateau by relaxing its atoms further, towards 0.001 eV/Å, and then its cell if they moved, and any fall of over 0.5 meV per formula unit was kept. The cations are in one fixed quasi-random arrangement. Coordinations are Hoppe's effective ones, with their weighted bond lengths. The search for the tetragonal phase leans against forms in which Hf and Zr lose their eighth bond, and of two searches for a sevenfold phase, one that keeps it whole is preferred to one that half collapses. Two cells' levels are lined up by the mean electrostatic potential at their O atoms. There is no vibrational, surface or interface energy.", "known_errors": ["The checks against measurements give mean differences, for r²SCAN+rVV10 unless another method is named. Our marks were set beforehand. A value's is in brackets, and changes between compositions or stresses have to be within 50% of their size, with 80% going the right way.", "The polar phase's lattice constants, against measured ones of HfO2 with Ce, Y or Zr and of ZrO2: 0.6% off on 16 values (mark 1%). This met our marks.", "The HSE06 gap, against a film of Hf0.5Zr0.5O2: 6% too high on 1 value (mark 10%). This met our marks.", "The tetragonal phase's energy over the monoclinic's at 0 K, against the heats of that change in hot HfO2 and ZrO2: 28% too high on 2 values (mark 30%); the change is 98% off. This missed our marks.", "Whether the dopants with which one lab found a high remanent polarisation (Y, La, Sr, Ba, Nd, Sm and Er) favour polar over monoclinic HfO2, at 6.25%, more than those with a low one (Al, Ga, In, Mg, Co and Ni): 42 of 42 pairs go the right way. This met our marks. The order within either group wasn't tested.", "Which way HfO2's phases move with more Y, Sr, Ba, Mg or Ce, against experiment: 5 of 6 go the right way. This met our marks. The wrong one is Mg's.", "Other dopants weren't checked, nor the effects of vacancies or strain.", "VASP's r²SCAN+rVV10 differs by 6% on 23 energies (of 36 meV per formula unit on average).", "In undoped crystals, on 33 energies (of 47 meV per formula unit on average), the differences from the RPA are 6% for r²SCAN+rVV10, 33% for r²SCAN, 13% for PBEsol, 35% for LDA and 50% for HSE06.", "A doped cell's stress-free phases are searched twice, the second time harder. So a lower form may remain.", "Another quasi-random arrangement of the dopants changed 84 energies between phases by 24% on average, and 28 meV per formula unit at most."], "doubts": ["Some of these results are doubtful; see the notes after them."], "energy_over_the_polar_phase_meV_per_formula_unit": {"monoclinic (P2₁/c)": {"r²SCAN+rVV10": -35.4, "r²SCAN": -51.8, "PBEsol": -53.1, "LDA": -41.5, "HSE06": -63.0, "methods_agree_on_the_sign": "yes"}, "antipolar orthorhombic (Pbca)": {"r²SCAN+rVV10": -3.1, "r²SCAN": 2.7, "PBEsol": -1.9, "LDA": -5.5, "HSE06": 6.2, "methods_agree_on_the_sign": "no"}, "tetragonal (P4₂/nmc)": {"r²SCAN+rVV10": 21.8, "r²SCAN": 24.9, "PBEsol": 22.0, "LDA": 8.9, "HSE06": 22.5, "methods_agree_on_the_sign": "yes"}, "non-polar orthorhombic (Pbcn)": {"r²SCAN+rVV10": 70.1, "r²SCAN": 32.7, "PBEsol": 69.3, "HSE06": 8.2, "methods_agree_on_the_sign": "yes among these, but there is no value in LDA"}}, "lowest_of_these": {"r²SCAN+rVV10": "monoclinic", "r²SCAN": "monoclinic", "PBEsol": "monoclinic", "LDA": "monoclinic", "HSE06": "monoclinic"}, "changes": {"from": "Hf0.5Zr0.5O2, stress-free", "the monoclinic (P2₁/c) phase's energy over the polar phase's, in meV per formula unit": {"r²SCAN+rVV10": 3.5, "r²SCAN": 3.9, "PBEsol": 3.3, "LDA": 2.7, "HSE06": 2.6, "methods_agree_on_the_sign": "yes"}, "the antipolar orthorhombic (Pbca) phase's energy over the polar phase's, in meV per formula unit": {"r²SCAN+rVV10": 13.7, "r²SCAN": 15.7, "PBEsol": 12.1, "LDA": 10.4, "HSE06": 16.7, "methods_agree_on_the_sign": "yes"}, "the tetragonal (P4₂/nmc) phase's energy over the polar phase's, in meV per formula unit": {"r²SCAN+rVV10": -32.1, "r²SCAN": -31.5, "PBEsol": -28.5, "LDA": -30.3, "HSE06": -31.7, "methods_agree_on_the_sign": "yes"}, "the non-polar orthorhombic (Pbcn) phase's energy over the polar phase's, in meV per formula unit": {"r²SCAN+rVV10": -18.2, "r²SCAN": -13.8, "PBEsol": -16.2, "HSE06": -11.3, "methods_agree_on_the_sign": "yes among these, but there is no value in LDA"}, "the polar phase's gap, in eV": {"r²SCAN+rVV10": -0.18, "r²SCAN": -0.16, "PBEsol": -0.29, "LDA": -0.29, "HSE06": -0.18, "methods_agree_on_the_sign": "yes"}, "the polar phase's last filled and first empty levels, in eV": {"HSE06": [0.01, -0.16]}}, "phases": {"polar orthorhombic (Pca2₁)": {"search": "PET-MAD relaxed 51 starts, of which 51 kept this phase, and r²SCAN+rVV10 refined 2.", "r²SCAN+rVV10": {"a_b_c_A": [5.26, 5.03, 5.058], "volume_per_cation_site_A3": 33.46, "by_element": {"Ge": {"coordination": 5.7, "bond_A": 1.931, "bader_charge_e": 2.51}, "Hf": {"coordination": 6.7, "bond_A": 2.129, "bader_charge_e": 2.73}, "Zr": {"coordination": 6.7, "bond_A": 2.141, "bader_charge_e": 2.69}, "O": {"coordination": 3.3, "bond_A": 2.125, "bader_charge_e": -1.35}}, "mean_anion_shifts_from_fluorite_A": {"tetragonal_along_a": 0.367, "polar_along_c": 0.267, "antipolar_along_c": 0.277}, "rms_shift_from_the_pure_phase_A": 0.09}, "r²SCAN": {"a_b_c_A": [5.279, 5.041, 5.073]}, "PBEsol": {"a_b_c_A": [5.252, 5.025, 5.051]}, "LDA": {"a_b_c_A": [5.204, 4.988, 5.01]}, "gap_eV": {"r²SCAN+rVV10": 4.4, "r²SCAN": 4.42, "PBEsol": 3.74, "LDA": 3.76, "HSE06": 5.54}}, "monoclinic (P2₁/c)": {"search": "PET-MAD relaxed 51 starts, of which 51 kept this phase, and r²SCAN+rVV10 refined 2.", "r²SCAN+rVV10": {"a_b_c_A": [5.297, 5.105, 5.18], "angles_deg": [90.0, 90.0, 99.0], "volume_per_cation_site_A3": 34.59, "by_element": {"Ge": {"coordination": 5.6, "bond_A": 1.931, "bader_charge_e": 2.51}, "Hf": {"coordination": 6.7, "bond_A": 2.127, "bader_charge_e": 2.72}, "Zr": {"coordination": 6.6, "bond_A": 2.134, "bader_charge_e": 2.68}, "O": {"coordination": 3.4, "bond_A": 2.124, "bader_charge_e": -1.35}}}, "r²SCAN": {"a_b_c_A": [5.33, 5.126, 5.177], "angles_deg": [90.0, 90.0, 99.2]}, "PBEsol": {"a_b_c_A": [5.298, 5.106, 5.171], "angles_deg": [90.0, 90.0, 99.4]}, "LDA": {"a_b_c_A": [5.24, 5.06, 5.141], "angles_deg": [90.0, 90.0, 99.3]}, "gap_eV": {"r²SCAN+rVV10": 4.12, "r²SCAN": 4.16, "PBEsol": 3.51, "LDA": 3.51, "HSE06": 5.21}, "last_filled_and_first_empty_levels'_shifts_from_the_polar_phase_eV": {"HSE06": [0.07, -0.27]}}, "antipolar orthorhombic (Pbca)": {"search": "PET-MAD relaxed 51 starts, of which 51 kept this phase, and r²SCAN+rVV10 refined 2.", "r²SCAN+rVV10": {"a_b_c_A": [5.226, 5.008, 5.058], "volume_per_cation_site_A3": 33.09, "by_element": {"Ge": {"coordination": 5.8, "bond_A": 1.955, "bader_charge_e": 2.48}, "Hf": {"coordination": 6.8, "bond_A": 2.134, "bader_charge_e": 2.73}, "Zr": {"coordination": 6.8, "bond_A": 2.146, "bader_charge_e": 2.69}, "O": {"coordination": 3.4, "bond_A": 2.131, "bader_charge_e": -1.35}}}, "r²SCAN": {"a_b_c_A": [5.236, 5.021, 5.073]}, "PBEsol": {"a_b_c_A": [5.22, 5.002, 5.052]}, "LDA": {"a_b_c_A": [5.181, 4.963, 5.009]}, "gap_eV": {"r²SCAN+rVV10": 4.01, "r²SCAN": 4.0, "PBEsol": 3.39, "LDA": 3.44, "HSE06": 5.14}, "last_filled_and_first_empty_levels'_shifts_from_the_polar_phase_eV": {"HSE06": [0.04, -0.36]}}, "tetragonal (P4₂/nmc)": {"search": "PET-MAD relaxed 51 starts, of which 51 kept this phase, and r²SCAN+rVV10 refined 2.", "r²SCAN+rVV10": {"a_b_c_A": [5.186, 5.061, 5.059], "volume_per_cation_site_A3": 33.2, "by_element": {"Ge": {"coordination": 4.0, "bond_A": 1.792, "bader_charge_e": 2.49}, "Hf": {"coordination": 6.5, "bond_A": 2.134, "bader_charge_e": 2.74}, "Zr": {"coordination": 6.7, "bond_A": 2.151, "bader_charge_e": 2.7}, "O": {"coordination": 3.2, "bond_A": 2.122, "bader_charge_e": -1.36}}, "rms_shift_from_the_pure_phase_A": 0.11, "share_of_Hf_and_Zr_with_eight_bonds_of_those_that_vacancies_allow": 1}, "r²SCAN": {"a_b_c_A": [5.213, 5.072, 5.07]}, "PBEsol": {"a_b_c_A": [5.168, 5.055, 5.053]}, "LDA": {"a_b_c_A": [5.092, 5.019, 5.015]}, "gap_eV": {"r²SCAN+rVV10": 4.77, "r²SCAN": 4.79, "PBEsol": 4.19, "LDA": 4.13, "HSE06": 5.94}, "last_filled_and_first_empty_levels'_shifts_from_the_polar_phase_eV": {"HSE06": [-0.13, 0.26]}}, "non-polar orthorhombic (Pbcn)": {"search": "PET-MAD relaxed 51 starts, of which 51 kept this phase, and r²SCAN+rVV10 refined 2.", "r²SCAN+rVV10": {"a_b_c_A": [5.662, 4.944, 5.184], "volume_per_cation_site_A3": 36.27, "by_element": {"Ge": {"coordination": 5.9, "bond_A": 1.927, "bader_charge_e": 2.55}, "Hf": {"coordination": 5.8, "bond_A": 2.08, "bader_charge_e": 2.74}, "Zr": {"coordination": 5.8, "bond_A": 2.095, "bader_charge_e": 2.7}, "O": {"coordination": 2.9, "bond_A": 2.08, "bader_charge_e": -1.36}}}, "r²SCAN": {"a_b_c_A": [5.71, 4.935, 5.21]}, "PBEsol": {"a_b_c_A": [5.671, 4.935, 5.181]}, "gap_eV": {"r²SCAN+rVV10": 4.65, "r²SCAN": 4.56, "PBEsol": 4.0, "HSE06": 5.8}, "last_filled_and_first_empty_levels'_shifts_from_the_polar_phase_eV": {"HSE06": [-0.38, -0.12]}}}, "r²SCAN+rVV10_structure_of_the_polar_phase": {"cell_A": [[10.521, 0.0, 0.0], [0.0, 10.06, 0.0], [0.0, 0.0, 10.115]], "fractional_positions": {"Ge": "0.0302 0.9965 0.0146", "Hf": "0.0164 0.0105 0.4971; 0.9782 0.2385 0.7508; 0.0139 0.5063 0.5022; 0.9847 0.7395 0.2516; 0.2657 0.2419 0.5011; 0.2652 0.7412 0.5004; 0.4866 0.2429 0.2507; 0.4810 0.2440 0.7498; 0.5167 0.5102 0.9978; 0.5167 0.5086 0.5002; 0.4854 0.7395 0.2505; 0.7297 0.0113 0.7472; 0.7631 0.2416 0.9958; 0.7678 0.2413 0.4953; 0.7660 0.7487 0.0022", "Zr": "0.9872 0.2372 0.2424; 0.0139 0.5096 0.9982; 0.9842 0.7480 0.7509; 0.2392 0.0068 0.2518; 0.2284 0.0084 0.7533; 0.2634 0.2443 0.0034; 0.2347 0.5082 0.2523; 0.2320 0.5088 0.7474; 0.2654 0.7392 0.0009; 0.5126 0.0086 0.9998; 0.5147 0.0108 0.4991; 0.4835 0.7418 0.7488; 0.7356 0.0065 0.2464; 0.7359 0.5062 0.2486; 0.7359 0.5098 0.7495; 0.7663 0.7434 0.4997", "O": "0.1379 0.1361 0.1251; 0.1181 0.1458 0.3764; 0.1325 0.1484 0.6297; 0.0906 0.1258 0.8837; 0.0699 0.4059 0.1749; 0.1825 0.4107 0.4327; 0.0636 0.4103 0.6802; 0.1798 0.4062 0.9253; 0.1341 0.6438 0.1278; 0.1151 0.6439 0.3771; 0.1329 0.6461 0.6250; 0.1151 0.6461 0.8763; 0.0656 0.9088 0.1763; 0.1830 0.9093 0.4291; 0.0647 0.9118 0.6746; 0.1797 0.9115 0.9399; 0.3880 0.1075 0.1276; 0.3673 0.1082 0.3761; 0.3820 0.1071 0.6262; 0.3555 0.1116 0.8761; 0.3173 0.3391 0.1821; 0.4325 0.3415 0.4293; 0.3157 0.3419 0.6776; 0.4316 0.3432 0.9297; 0.3859 0.6049 0.1252; 0.3667 0.6068 0.3756; 0.3835 0.6072 0.6232; 0.3655 0.6048 0.8751; 0.3183 0.8382 0.1815; 0.4327 0.8407 0.4295; 0.3114 0.8402 0.6812; 0.4289 0.8426 0.9274; 0.6378 0.1433 0.1240; 0.6177 0.1460 0.3732; 0.6329 0.1487 0.6238; 0.6040 0.1438 0.8750; 0.5677 0.4092 0.1769; 0.6815 0.4092 0.4282; 0.5648 0.4121 0.6804; 0.6819 0.4109 0.9278; 0.6356 0.6451 0.1239; 0.6159 0.6437 0.3743; 0.6343 0.6441 0.6241; 0.6148 0.6472 0.8758; 0.5670 0.9076 0.1793; 0.6837 0.9121 0.4294; 0.5628 0.9114 0.6787; 0.6819 0.9118 0.9283; 0.8978 0.0978 0.1025; 0.8685 0.1056 0.3656; 0.8829 0.1058 0.6163; 0.8428 0.1276 0.8562; 0.8185 0.3344 0.1770; 0.9327 0.3410 0.4241; 0.8169 0.3448 0.6700; 0.9282 0.3482 0.9237; 0.8853 0.6055 0.1264; 0.8667 0.6060 0.3761; 0.8855 0.6094 0.6264; 0.8644 0.6192 0.8773; 0.8165 0.8363 0.1832; 0.9341 0.8426 0.4278; 0.8152 0.8430 0.6808; 0.9363 0.8620 0.9363"}}, "notes_on_the_results": {"doubts": ["In LDA, the Pbcn phase relaxed to a structure nearer to the tetragonal phase. It ended 0.12 Å rms from the pure tetragonal phase, with 0 atoms over 0.7 Å from its sites, and 7% of the way to the polar phase."]}, "run_times": ["one phase's search with PET-MAD, and its r²SCAN+rVV10 relaxations in our DFT code, 5 runs (96 atoms): 164 to 242 s each on 4 vCPUs (AMD EPYC).", "one phase's search with PET-MAD, and its r²SCAN+rVV10 relaxations in our DFT code, 5 runs (96 atoms): 207 to 295 s each on 8 vCPUs (AMD EPYC).", "tighter r²SCAN+rVV10 relaxations of the phases in our DFT code, 5 runs (96 atoms): 51 to 119 s each on 8 vCPUs (AMD EPYC, Intel Xeon).", "r²SCAN+rVV10 single points in our DFT code, with a search for lower electronic states and Bader charges (96 atoms): 1,156 s on 8 vCPUs (AMD EPYC).", "the phases, bands and saddle relaxed again in r²SCAN, in our DFT code, with steps from PET-MAD (96 atoms): 2,188 s on 4 vCPUs (AMD EPYC).", "tighter r²SCAN relaxations of the phases in our DFT code (96 atoms): 240 s on 8 vCPUs (AMD EPYC).", "r²SCAN single points in our DFT code, with a search for lower electronic states (96 atoms): 545 s on 8 vCPUs (AMD EPYC).", "the phases, bands and saddle relaxed again in PBEsol, in our DFT code, with steps from PET-MAD (96 atoms): 1,229 s on 4 vCPUs (AMD EPYC).", "tighter PBEsol relaxations of the phases in our DFT code (96 atoms): 390 s on 8 vCPUs (Intel Xeon).", "PBEsol single points in our DFT code, with a search for lower electronic states (96 atoms): 134 s on 8 vCPUs (AMD EPYC).", "the phases, bands and saddle relaxed again in LDA, in our DFT code, with steps from PET-MAD (96 atoms): 1,910 s on 4 vCPUs (AMD EPYC).", "tighter LDA relaxations of the phases in our DFT code (96 atoms): 126 s on 8 vCPUs (AMD EPYC).", "LDA single points in our DFT code, with a search for lower electronic states (96 atoms): 107 s on 8 vCPUs (AMD EPYC).", "HSE06 single points in our DFT code, with a search for lower electronic states (96 atoms): 70 s on one H200.", "r²SCAN+rVV10 single points in our DFT code, with a search for lower electronic states (96 atoms): 117 s on 16 vCPUs (Intel Xeon).", "HSE06 single points in our DFT code, with a search for lower electronic states (96 atoms): 81 s on one H100."]}